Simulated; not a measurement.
{"step": "MoH2Cp2* → MoH2(Cp)* + (Cp)*", "covered_by": "NH*, 8 in the cell, or 4.6 a nm²", "abbreviations": {"Cp": "cyclopentadienyl, C5H5"}, "face": "Mo(110)", "about": "Part of a network of reactions for the thermal atomic layer deposition of Mo on itself. The slab was cut from the crystal at rev-vdW-DF2's lattice (a = 3.149 Å), and is 6.7 Å thick, with its lowest 50% of atoms held. In rev-vdW-DF2's tests of this slab with Cl, CO and an adatom, a finer k-mesh than the energies' moved an energy of adsorption by up to 0.03 eV (1.5%), a wider cell (where the site was the same) by 0.02 eV (0.8%), and more held layers by 0.02 eV (0.9%), where the percentages are of those energies' mean size. ", "method": "Plane-wave PAW DFT in our DFT code. rev-vdW-DF2 made the structures and vibrations, from starts that learned potentials proposed, and r²SCAN+rVV10, optB88-vdW and RPBE are single points on those structures. optB88-vdW is close kin to rev-vdW-DF2, so their agreement shows little. RPBE has no dispersion, so it binds large fragments too weakly, to the slab and to each other. A star marks what is adsorbed. Energies are electronic, with no zero-point energy unless they say so. PET-MAD ran with D3 dispersion. The slab is Mo100, with its lowest 50 atoms held, in a cell of 1.75 nm² by 25 Å, with a dipole correction. Its k-mesh is 2×2 shifted for structures and 3×3 for energies, which are extrapolated from a Gaussian smearing of 0.2 eV. Each energy had a search for lower electronic states. rev-vdW-DF2's also tested for a magnet, and the other methods have spin only where it found one. In a bond or a structure the slab's atoms are marked (s) and the layer's (l), and z is from the slab's highest atom under the layer alone. Atoms count as bonded within 1.22 times the sum of their covalent radii plus 0.1 Å, and hollows of different stacking aren't told apart. Wavenumbers are with the slab held still, so by the reduced mass the stretch of a bond to one of its atoms is too low, by up to about half where that atom is much the lighter. The layer is held still too, so the stretch of a heavy atom's bond to one of its light atoms can be several times too low. The layer's copies are spectators, and whatever the equation names is added to them. Every structure has that same count, which stay whole on the slab but are arranged anew, and its energy is taken against the layer alone, as its own search arranged it, which needn't be the lowest way. What is added can squeeze the spectators into the rest of a small cell, which can cost more than on a wide face at this coverage. Only a metal atom that is added, bare or in a complex, may bond to spectators, and not if one of its ligands is their like. Any other bond to one counts as another species, and so as another step. Whether such a layer would form, or last at a process's temperature, isn't tested here. Each reactant and product is at its lowest found, in a cell of its own with the whole layer. But MoH2Cp2* was sought by landing the free molecule, so a lower form may lie behind a barrier. A path may pass through such a form, and the values still count from the given one.", "the_layer_alone_in_rev-vdW-DF2": {"copies_by_their_bonds": {"N to 3 Mo": 6, "N to 4 Mo": 2}}, "search": "The learned potential PET-MAD began 32 scans, tried tops in 80 further arrangements of the spectators, and refined the lowest. A further search put DFT's top on the clean face among the spectators. DFT tried only the lowest few paths, and a lower one may exist. Moves between sites, of the spectators too, are taken to be faster than the step.", "known_errors": ["Against 15 barriers of small molecules on Ru, Rh, Ir and NiAl, derived from measurements (three are those of functionals that match molecular beams, one of them RPBE), the mean absolute error was 0.41 eV (46% of the mean size) in rev-vdW-DF2, 0.50 (55%) in r²SCAN+rVV10, 0.35 (39%) in optB88-vdW and 0.16 (18%) in RPBE. On average rev-vdW-DF2 put the 7 from the gas 0.56 eV (77%) too low, the 5 splittings on the surface 0.29 eV (31%) too low and the 3 recombinations 0.28 eV (22%) too high. In rev-vdW-DF2, 29 differences between them of over 0.2 eV (0.87 on average) were 58% off, and 86% had the right sign. So rev-vdW-DF2 missed our pass mark (0.2 eV and 25%, with differences under 50% off and 85% right in sign). RPBE met it. Trends between faces are barely tested. No measured case had a halogen, a precursor or a large ligand, or was on Mo or a silicide.", "In all 26 whole reactions that were checked against tabulated enthalpies (of metal halides, carbonyls and RuO₄), all four methods put the way from the gaseous precursor to the film too far uphill, by a mean 1.6 to 1.9 eV a molecule (47% to 57% of the mean size). Their spread doesn't show this error, and how it's shared among the steps is unknown.", "That check is of clean faces. Among spectators only two values were checked, water's binding among O on Ru and CO's barrier to burning among O on Rh (with 0.44 of a layer, against the measured 0.5), and the mean absolute error was 0.18 eV (20% of the mean size) in rev-vdW-DF2, 0.33 (37%) in r²SCAN+rVV10, 0.18 (21%) in optB88-vdW and 0.27 (30%) in RPBE. These are too few for a pass.", "A lower arrangement may exist. A fragment that is no step's reactant has seldom had such a start.", "Of 161 random states and tops on covered faces, a search twice as long from another seed found one lower by over 0.1 eV for 29 (18%), by 1.12 eV at most, and only a higher one for 25. It found one for 1 of the 2 that had none.", "In 14 random cases with no spin in the narrower cells, VASP's r²SCAN+rVV10 gave the saddles' heights over their two ends within 0.008 eV of this program's on average (1.0% of their mean size), and 0.04 eV at worst."], "outcome": "The top is a saddle that was converged on DFT's forces, with a negative curvature along its mode. DFT relaxations from its two sides gave the structures before and after it. Those could stop at 0.05 eV/Å, so either may be a shelf and no true minimum.", "top_above_the_reactants_eV": {"covered": {"rev-vdW-DF2": 0.39, "r²SCAN+rVV10": 0.4, "optB88-vdW": 0.35, "RPBE": 0.29, "range": "0.11 eV, 31% of their mean size (0.05 eV without RPBE)"}, "clean": {"rev-vdW-DF2": 0.31, "r²SCAN+rVV10": 0.3, "optB88-vdW": 0.27, "RPBE": 0.18}}, "top_above_the_free_molecule_eV": {"covered": {"rev-vdW-DF2": -3.59, "r²SCAN+rVV10": -3.9, "optB88-vdW": -3.47, "RPBE": -1.37, "range": "2.53 eV, 82% of their mean size (0.43 eV without RPBE)", "signs": "agree"}, "clean": {"rev-vdW-DF2": -4.31, "r²SCAN+rVV10": -4.72, "optB88-vdW": -4.15, "RPBE": -2.17}}, "rise_of_the_top_from_the_clean_face_eV": {"rev-vdW-DF2": 0.72, "r²SCAN+rVV10": 0.82, "optB88-vdW": 0.68, "RPBE": 0.79, "range": "0.14 eV, 19% of their mean size (0.14 eV without RPBE)", "signs": "agree"}, "entrance": "PET-MAD pressed the molecule through the layer onto the slab and lifted it off in several ways, and DFT relaxed only the highest point of the lowest one or two, with the height of its centre held and springs that keep its bonds from stretching far, which can raise it. A point whose layer then moved by over 0.8 Å is passed over, so the easiest way in may be lower. It lay 3.2 Å from the slab, and at -0.43 eV against the free molecule in rev-vdW-DF2. So no clear barrier over the gas was seen, but the potential may hide one further in. The layer moved by up to 0.4 Å in that relaxation, so a point further in may lie higher.", "rates": {"about": "By transition-state theory, at kT/h over the highest in free energy of the top and the two sides, with no tunnelling, diffusion or count of equivalent paths. Where two fragments meet, a constant is per site, and is to be multiplied by both coverages. The adsorbate's atoms vibrate harmonically on a rigid slab, with imaginary modes and those under 50 cm⁻¹ raised to that, which understates the entropy of what is loosely bound. They leave out the layer's own vibrations and the entropy of its arrangements. The products apart have no energy here, so no rise to them is counted.", "°C": [200, 300, 400], "forward": {"rev-vdW-DF2_zero_point_change_to_the_top_eV": 0.0, "rev-vdW-DF2_prefactor_over_the_top_at_300_°C_per_s": "9.6e+12", "log10_rate_constant_per_s": {"rev-vdW-DF2": [8.8, 9.6, 10.1], "r²SCAN+rVV10": [8.6, 9.4, 10.0], "optB88-vdW": [9.2, 9.9, 10.4], "RPBE": [9.9, 10.4, 10.9], "range": [1.3, 1.0, 0.9], "range_without_RPBE": [0.6, 0.5, 0.4]}}, "from_the_gas": {"about": "Of an ideal gas that is trapped at every collision, and then either leaves or takes this step, on 15 sites a nm². It assumes a free way to where the path begins, which may be a ready hole in the layer, so the real chance may be orders of magnitude lower.", "collisions_per_site_and_s_at_10_Pa": [5300.0, 4900.0, 4500.0], "log10_chance_per_collision_if_the_way_in_is_free": {"rev-vdW-DF2": [0.0, 0.0, 0.0], "r²SCAN+rVV10": [0.0, 0.0, 0.0], "optB88-vdW": [0.0, 0.0, 0.0], "RPBE": [0.0, 0.0, 0.0], "range": [0.0, 0.0, 0.0], "range_without_RPBE": [0.0, 0.0, 0.0]}}}, "in_rev-vdW-DF2": {"apart": {"MoH2Cp2*": "Mo to 4 Mo; C to 2 Mo (×4); C to 1 Mo; H to 1 Mo (×2)"}, "along_the_path": {"before": {"eV_against_the_top_on_the_structures_mesh": -0.25, "parting_Mo1–C8_Å": 2.41, "bonded": "Mo to 4 Mo; C to 2 Mo (×4); C to 1 Mo; H to 1 Mo (×2)"}, "top": {"eV_against_the_top_on_the_structures_mesh": 0.0, "parting_Mo1–C8_Å": 3.01, "bonded": "Mo to 4 Mo; C to 2 Mo (×4); C to 1 Mo; H to 1 Mo (×2)"}, "after": {"eV_against_the_top_on_the_structures_mesh": -0.25, "parting_Mo1–C8_Å": 3.78, "bonded": "Mo to 4 Mo; C to 2 Mo (×4); C to 1 Mo; H to 1 Mo; H to 2 Mo"}}, "at_the_top": {"bonds_to_the_slab_Å": {"Mo1–Mo(s)": [2.62, 2.65, 2.85, 3.11], "C2–Mo(s)": [2.31, 2.51], "C4–Mo(s)": [2.33, 2.45], "C6–Mo(s)": [2.29, 2.51], "C8–Mo(s)": [2.19], "C10–Mo(s)": [2.3, 2.58], "H22–Mo(s)": [1.91], "H23–Mo(s)": [1.9]}, "own_bonds_Å": {"C2–C4": 1.49, "C4–C6": 1.52, "C6–C8": 1.48, "C2–C10": 1.52, "C8–C10": 1.48, "Mo1–C12": 2.36, "Mo1–C14": 2.36, "C12–C14": 1.42, "Mo1–C16": 2.35, "C14–C16": 1.43, "Mo1–C18": 2.33, "C16–C18": 1.43, "Mo1–C20": 2.35, "C12–C20": 1.43, "C18–C20": 1.43, "Mo1–H22": 1.85, "Mo1–H23": 1.85}, "bader_charge_e": -1.72, "bader_charges_e": {"Mo1": 0.72, "C2": -0.27, "C4": -0.28, "C6": -0.28, "C8": -0.22, "C10": -0.27, "C12": -0.13, "C14": -0.13, "C16": -0.14, "C18": -0.16, "C20": -0.13}, "work_function_eV": {"the_layer_alone": 3.69, "with_it": 3.3}, "wavenumbers_cm-1": "100i 48 67 70 105 112 141 155 201 281 298 316 327 334 402 421 470 537 548 569 576 687 689 740 754 758 769 774 782 808 814 847 850 860 867 897 906 927 982 991 999 1010 1037 1043 1097 1116 1156 1160 1176 1193 1235 1241 1266 1312 1320 1339 1346 1397 1405 2991 3001 3018 3020 3029 3040 3127 3135 3143 3149", "to_the_nearest_spectators_Å": ["H21–H(l) 2.72", "H17–H(l) 2.77", "H21–H(l) 2.86"], "structure_Å": "Mo1 0.00 0.00 1.97; C2 -4.77 2.39 1.92; H3 -5.65 2.33 2.58; C4 -3.93 3.62 1.93; H5 -4.19 4.44 2.61; C6 -2.49 3.16 1.95; H7 -1.74 3.79 2.44; C8 -2.46 1.71 2.26; H9 -1.94 1.34 3.14; C10 -3.82 1.21 1.93; H11 -4.14 0.28 2.41; C12 0.56 0.39 4.23; H13 0.28 1.32 4.72; C14 -0.22 -0.80 4.18; H15 -1.20 -0.94 4.62; C16 0.51 -1.77 3.43; H17 0.18 -2.78 3.19; C18 1.74 -1.17 3.00; H19 2.54 -1.68 2.47; C20 1.77 0.16 3.51; H21 2.57 0.88 3.35; H22 -1.64 -0.81 1.70; H23 0.20 1.82 1.72; Mo(s) -1.08 -1.22 -0.08; Mo(s) -2.00 1.50 0.12; Mo(s) 1.67 -1.11 -0.06; Mo(s) 0.78 1.50 -0.07; Mo(s) -4.72 1.41 -0.17; Mo(s) -5.53 3.93 0.09; Mo(s) -2.92 3.98 -0.14; H(l) 5.01 0.51 2.21; H(l) -1.54 -4.75 2.28; H(l) 3.86 3.19 2.26"}}, "doubts": ["Some of these results are doubtful; see the notes after them."], "notes_on_the_results": {"doubts": ["MoH2Cp2* has a ring that lies on the surface, and holds its Mo by only one carbon, so it's well on the way to splitting.", "MoH2Cp2* on the clean face has a ring that lies on the slab, and holds its Mo by only one carbon, so it's well on the way to splitting.", "In rev-vdW-DF2 2 of 5 starts of MoH2Cp2* on the clean face didn't stay as they were. The lowest of those became MoH2(cyclo[CCHCHCHCH])(Cp)* + H*, 0.69 eV below the given state, which may be short-lived.", "On PET-MAD 19 of 64 starts of MoH2Cp2* on the clean face broke up, so it may split as it lands. Its state is only the lowest that stayed whole."]}, "run_times": ["a search for a fragment's layers with the learned potential PET-MAD (158 atoms): 1,638 s on 16 vCPUs (AMD EPYC).", "anneals by molecular dynamics, and relaxations with a learned potential, and not DFT (116 atoms): 90 s on one shared H100.", "relaxations with a learned potential, and not DFT (116 atoms): 1 s on one shared H100.", "rev-vdW-DF2 relaxation of a slab in our DFT code, 4 runs (116 atoms): 128 to 155 s each on 16 vCPUs (AMD EPYC).", "rev-vdW-DF2 single point on a slab in our DFT code, with a search for lower electronic states, 4 runs (116 to 139 atoms): 83 to 943 s each on 16 vCPUs (AMD EPYC).", "a search for a fragment's poses with the learned potential PET-MAD (123 atoms): 732 s on 16 vCPUs (AMD EPYC).", "a search for a step's saddles with the learned potential PET-MAD, 3 runs (123 to 139 atoms): 1,807 to 3,304 s each on 16 vCPUs (AMD EPYC, Intel Xeon).", "a search for a fragment's poses among spectators with the learned potential PET-MAD (139 atoms): 2,555 s on 16 vCPUs (Intel Xeon).", "rev-vdW-DF2 search for a saddle and its ends in our DFT code, with the learned potential PET-MAD choosing the steps (139 atoms): 2,020 s on 16 vCPUs (AMD EPYC).", "r²SCAN+rVV10 single point on a slab in our DFT code, with a search for lower electronic states, 2 runs (116 to 139 atoms): 386 to 462 s each on 16 vCPUs (AMD EPYC).", "optB88-vdW single point on a slab in our DFT code, with a search for lower electronic states, 2 runs (116 to 139 atoms): 137 to 225 s each on 16 vCPUs (AMD EPYC).", "RPBE single point on a slab in our DFT code, with a search for lower electronic states, 2 runs (116 to 139 atoms): 105 to 128 s each on 16 vCPUs (AMD EPYC).", "rev-vdW-DF2 force constants of an adsorbate by finite differences in our DFT code, 4 runs (139 atoms): 1,877 to 4,231 s each on 16 vCPUs (AMD EPYC, Intel Xeon)."]}